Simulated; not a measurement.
{"formula": "BiCu2O4", "space_group": "I4_1/a", "property": "band gap and magnetic moments under pressure", "method": {"name": "r²SCAN, from cells of slightly less and more volume with the shape and atoms relaxed, at 0 K", "program": "dft", "known_error": "In our tests of r²SCAN on nine mostly stiff crystals without moments, the gap's dE/d ln V was on average 1.0 eV from the measured one and its dE/dP 7 meV per GPa, though a soft crystal's error per GPa can be many times that, and those tests say nothing of a magnet's slopes."}, "notes": ["The remaining notes are on the crystal's structure and ground state.", "The ground state's two gaps alone don't show whether spin–orbit coupling has inverted the bands.", "r²SCAN can choose the wrong magnetic order, or give one to a crystal that really has none."], "caution": "Some of these results are doubtful; see the notes after them.", "values": {"gap_slope_with_pressure_meV_per_GPa": -11.5, "gap_slope_with_log_volume_eV": 1.75, "least_direct_gap_slope_with_log_volume_eV": 1.72, "log_moment_slope_with_log_volume": 0.01, "hydrostatic_bulk_modulus_GPa": 152}, "structure": {"origin_choice": 2, "cell": {"a": 5.782, "c": 9.705}, "sites": [["Bi", "4a", 0, 0.25, 0.125], ["Cu", "8d", 0, 0, 0.5], ["O", "16f", 0.1434, 0.0293, 0.3254]], "relaxed_in": "r²SCAN", "starting_structure": "a calculated one, made by putting other elements into a structure from the Materials Project or the Crystallography Open Database and relaxing it with the learned potential PET-OMat"}, "ground_state": {"method": "r²SCAN", "program": "dft", "energy_above_hull_meV_per_atom": 0, "band_gap_eV": 0.28, "band_gap_with_spin_orbit_eV": 0.26, "magnetic_order": "antiferromagnetic"}, "notes_on_the_results": {"notes": ["With 1% less and more volume (steps of 0.01 in ln V), and the shape and atoms relaxed, in the same magnetic order, the pressure changes by +1.55 and −1.49 GPa, which is a bulk modulus of 152 GPa. Each 1% of volume changes a by 0.42%, as a mean over directions in its plane, and c by 0.16%.", "The r²SCAN gap changes by −18 meV when squeezed and by +17 meV when stretched, so dE/d ln V is 1.75 eV and dE/dP is −11.5 meV per GPa.", "The least direct gap changes by −17 meV when squeezed and by +17 meV when stretched, so its dE/d ln V is 1.72 eV and its dE/dP is −11.3 meV per GPa.", "The integral of the spin density's size, which is 0.14 μB per atom, changes by −0.01% when squeezed and by +0.01% when stretched, so d ln m/d ln V is 0.01.", "Spin–orbit coupling may invert the bands, and these values, which leave it out, could then be far off.", "The remaining notes are on the crystal's structure and ground state.", "In its magnetic order, a distortion strains the crystal by up to 1.6% and shifts atoms by up to 0.05 Å, which is averaged out in the structure that is given.", "Without a U, the gap in r²SCAN of a compound with moments on an open d shell can be several times too narrow."]}, "run_times": {"this_property": ["r²SCAN relaxation in a fixed cell, 7 runs (14 atoms, 245 k-points, spin-polarised): from 50 s (1 step) to 5.0 min (6 steps) on 16 vCPUs, summing to 21 min.", "r²SCAN single point with band energies, 3 runs (14 atoms, 245 k-points, bands at 414 k-points, spin-polarised): 41 to 88 s each on 16 vCPUs (AMD EPYC), summing to 3.0 min.", "Together these used 6.5 vCPU-hours."]}}